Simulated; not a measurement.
{"series": "Ions by the loss of X from GeClX2, in the gas", "what_changes": "the ligand X", "about": "These values are gathered from the members' own records, and the series may have further members that aren't given here. A pair of members is compared in the methods that have both. The methods disagree on it if two put it in opposite orders, each by more than any stated margin, and it's otherwise too close to tell if one is within that margin. Signs are counted likewise. A percentage is null where the mean size is within the margin. Agreement between methods doesn't show that they're right.", "quantities": [{"quantity": "the threshold at 0 K of dissociative attachment, with the electron on what is lost, in eV", "methods_and_checks": ["A threshold is the least energy that an electron has to bring for the parts at rest, with no barrier or resonance calculated, and a negative one means that the step gives out energy. Single points in PySCF, in a triple-zeta basis with diffuse functions (quadruple zeta for CCSD(T)), on ωB97X-D3(BJ) structures, with a shared spin–orbit shift and, unless the value is vertical, zero-point energy. A member may never have been made. Each ion has the lowest form that any start reached. Other isomers weren't searched for, and may lie lower. Thresholds of attachment aren't checked against measurements."], "members": [{"member": "e⁻ + GeH2Cl → GeHCl + H⁻ (X = H)", "ωB97M-V": 1.08, "PBE0-D3(BJ)": 1.33, "r²SCAN-D4": 1.36, "B2GP-PLYP-D3(BJ)": 1.36, "CCSD(T)": 1.19}, {"member": "e⁻ + GeMe2Cl → GeMeCl + CH3⁻ (X = Me)", "ωB97M-V": 1.61, "PBE0-D3(BJ)": 1.84, "r²SCAN-D4": 1.83, "B2GP-PLYP-D3(BJ)": 1.75, "CCSD(T)": 1.65}, {"member": "e⁻ + GeF2Cl → GeFCl + F⁻ (X = F)", "ωB97M-V": -0.37, "PBE0-D3(BJ)": -0.2, "r²SCAN-D4": -0.06, "B2GP-PLYP-D3(BJ)": -0.32, "CCSD(T)": -0.3}, {"member": "e⁻ + GeClBr2 → GeClBr + Br⁻ (X = Br)", "ωB97M-V": -1.91, "PBE0-D3(BJ)": -1.7, "r²SCAN-D4": -1.67, "B2GP-PLYP-D3(BJ)": -1.79, "CCSD(T)": -1.89}, {"member": "e⁻ + GeClI2 → GeClI + I⁻ (X = I)", "ωB97M-V": -2.1, "PBE0-D3(BJ)": -1.87, "r²SCAN-D4": -1.87, "B2GP-PLYP-D3(BJ)": -1.92, "CCSD(T)": -2.07}, {"member": "e⁻ + GeCl(NH2)2 → GeCl(NH2) + NH2⁻ (X = NH2, amido)", "ωB97M-V": 0.71, "PBE0-D3(BJ)": 0.93, "r²SCAN-D4": 0.93, "B2GP-PLYP-D3(BJ)": 0.78, "CCSD(T)": 0.71}, {"member": "e⁻ + GeCl(NMe2)2 → GeCl(NMe2) + NMe2⁻ (X = NMe2, dimethylamido)", "ωB97M-V": 0.39, "PBE0-D3(BJ)": 0.52, "r²SCAN-D4": 0.5, "B2GP-PLYP-D3(BJ)": 0.49}, {"member": "e⁻ + GeCl(OH)2 → GeCl(OH) + OH⁻ (X = OH, hydroxo)", "ωB97M-V": 0.3, "PBE0-D3(BJ)": 0.51, "r²SCAN-D4": 0.59, "B2GP-PLYP-D3(BJ)": 0.35, "CCSD(T)": 0.32}], "agreement": {"margin": 0.05, "all methods": {"on_each_member's_sign": {"agree": 8, "disagree": 0}, "on_each_pair's_order": {"agree": 27, "disagree": 1}}, "PBE0-D3(BJ) against ωB97M-V": {"on_each_member's_sign": {"agree": 8, "disagree": 0}, "on_each_pair's_order": {"agree": 27, "disagree": 0, "too_close_to_tell": 1}, "mean_difference": 0.206, "mean_absolute_difference_as_percent_of_the_mean_size": 19.5, "mean_absolute_difference_in_changes_between_members_as_percent_of_their_mean_size": 2.7}, "r²SCAN-D4 against ωB97M-V": {"on_each_member's_sign": {"agree": 8, "disagree": 0}, "on_each_pair's_order": {"agree": 27, "disagree": 1}, "mean_difference": 0.237, "mean_absolute_difference_as_percent_of_the_mean_size": 22.4, "mean_absolute_difference_in_changes_between_members_as_percent_of_their_mean_size": 4.4}, "B2GP-PLYP-D3(BJ) against ωB97M-V": {"on_each_member's_sign": {"agree": 8, "disagree": 0}, "on_each_pair's_order": {"agree": 28, "disagree": 0}, "mean_difference": 0.124, "mean_absolute_difference_as_percent_of_the_mean_size": 11.7, "mean_absolute_difference_in_changes_between_members_as_percent_of_their_mean_size": 5.6}, "CCSD(T) against ωB97M-V": {"on_each_member's_sign": {"agree": 7, "disagree": 0}, "on_each_pair's_order": {"agree": 21, "disagree": 0}, "mean_difference": 0.0414, "mean_absolute_difference_as_percent_of_the_mean_size": 3.6, "mean_absolute_difference_in_changes_between_members_as_percent_of_their_mean_size": 2.5}}}, {"quantity": "the threshold at 0 K of dissociative ionisation, in eV", "methods_and_checks": ["A threshold is the least energy that an electron has to bring for the parts at rest, with no barrier or resonance calculated, and a negative one means that the step gives out energy. Single points in PySCF, in a triple-zeta basis with diffuse functions (quadruple zeta for CCSD(T)), on ωB97X-D3(BJ) structures, with a shared spin–orbit shift and, unless the value is vertical, zero-point energy. A member may never have been made. Each ion has the lowest form that any start reached. Other isomers weren't searched for, and may lie lower. The check that follows covers only the members that are marked as within it. On 16 measured thresholds of dissociative ionisation (of halomethanes, three hydrides and three carbonyls), ωB97M-V is off by a mean of 0.25 eV (2.1%), which passes the limit of 3% that was set beforehand, as do its trends."], "members": [{"member": "e⁻ + GeH2Cl → GeHCl⁺ + H + 2 e⁻ (X = H)", "ωB97M-V": 11.21, "PBE0-D3(BJ)": 11.2, "r²SCAN-D4": 11.28, "B2GP-PLYP-D3(BJ)": 11.18, "CCSD(T)": 11.34}, {"member": "e⁻ + GeMe2Cl → GeMeCl⁺ + CH3 + 2 e⁻ (X = Me)", "ωB97M-V": 10.44, "PBE0-D3(BJ)": 10.44, "r²SCAN-D4": 10.33, "B2GP-PLYP-D3(BJ)": 10.44, "CCSD(T)": 10.56}, {"member": "e⁻ + GeF2Cl → GeFCl⁺ + F + 2 e⁻ (X = F)", "ωB97M-V": 13.69, "PBE0-D3(BJ)": 13.64, "r²SCAN-D4": 13.81, "B2GP-PLYP-D3(BJ)": 13.72, "CCSD(T)": 13.81}, {"member": "e⁻ + GeClBr2 → GeClBr⁺ + Br + 2 e⁻ (X = Br)", "ωB97M-V": 11.18, "PBE0-D3(BJ)": 11.33, "r²SCAN-D4": 11.39, "B2GP-PLYP-D3(BJ)": 11.26, "CCSD(T)": 11.26}, {"member": "e⁻ + GeClI2 → GeClI⁺ + I + 2 e⁻ (X = I)", "ωB97M-V": 10.25, "PBE0-D3(BJ)": 10.43, "r²SCAN-D4": 10.43, "B2GP-PLYP-D3(BJ)": 10.36, "CCSD(T)": 10.3}, {"member": "e⁻ + GeCl(NH2)2 → GeCl(NH2)⁺ + NH2 + 2 e⁻ (X = NH2, amido)", "ωB97M-V": 10.89, "PBE0-D3(BJ)": 10.88, "r²SCAN-D4": 10.84, "B2GP-PLYP-D3(BJ)": 10.89, "CCSD(T)": 10.97}, {"member": "e⁻ + GeCl(NMe2)2 → GeCl(NMe2)⁺ + NMe2 + 2 e⁻ (X = NMe2, dimethylamido)", "ωB97M-V": 9.19, "PBE0-D3(BJ)": 9.17, "r²SCAN-D4": 9.12, "B2GP-PLYP-D3(BJ)": 9.36}, {"member": "e⁻ + GeCl(OH)2 → GeCl(OH)⁺ + OH + 2 e⁻ (X = OH, hydroxo)", "ωB97M-V": 12.01, "PBE0-D3(BJ)": 11.97, "r²SCAN-D4": 12.03, "B2GP-PLYP-D3(BJ)": 12.04, "CCSD(T)": 12.14}], "agreement": {"margin": 0.05, "all methods": {"on_each_member's_sign": {"agree": 8, "disagree": 0}, "on_each_pair's_order": {"agree": 26, "disagree": 2}}, "PBE0-D3(BJ) against ωB97M-V": {"on_each_member's_sign": {"agree": 8, "disagree": 0}, "on_each_pair's_order": {"agree": 26, "disagree": 0, "too_close_to_tell": 2}, "mean_difference": 0.025, "mean_absolute_difference_as_percent_of_the_mean_size": 0.5, "mean_absolute_difference_in_changes_between_members_as_percent_of_their_mean_size": 6.1}, "r²SCAN-D4 against ωB97M-V": {"on_each_member's_sign": {"agree": 8, "disagree": 0}, "on_each_pair's_order": {"agree": 26, "disagree": 1, "too_close_to_tell": 1}, "mean_difference": 0.0462, "mean_absolute_difference_as_percent_of_the_mean_size": 0.9, "mean_absolute_difference_in_changes_between_members_as_percent_of_their_mean_size": 9.4}, "B2GP-PLYP-D3(BJ) against ωB97M-V": {"on_each_member's_sign": {"agree": 8, "disagree": 0}, "on_each_pair's_order": {"agree": 27, "disagree": 0, "too_close_to_tell": 1}, "mean_difference": 0.0487, "mean_absolute_difference_as_percent_of_the_mean_size": 0.5, "mean_absolute_difference_in_changes_between_members_as_percent_of_their_mean_size": 5.1}, "CCSD(T) against ωB97M-V": {"on_each_member's_sign": {"agree": 7, "disagree": 0}, "on_each_pair's_order": {"agree": 20, "disagree": 0, "too_close_to_tell": 1}, "mean_difference": 0.101, "mean_absolute_difference_as_percent_of_the_mean_size": 0.9, "mean_absolute_difference_in_changes_between_members_as_percent_of_their_mean_size": 2.8}}}, {"quantity": "the threshold at 0 K of dissociative attachment, with the electron on what remains, in eV", "methods_and_checks": ["A threshold is the least energy that an electron has to bring for the parts at rest, with no barrier or resonance calculated, and a negative one means that the step gives out energy. Single points in PySCF, in a triple-zeta basis with diffuse functions (quadruple zeta for CCSD(T)), on ωB97X-D3(BJ) structures, with a shared spin–orbit shift and, unless the value is vertical, zero-point energy. A member may never have been made. Each ion has the lowest form that any start reached. Other isomers weren't searched for, and may lie lower. Thresholds of attachment aren't checked against measurements."], "members": [{"member": "e⁻ + GeH2Cl → GeHCl⁻ + H (X = H)", "ωB97M-V": 0.6, "PBE0-D3(BJ)": 0.57, "r²SCAN-D4": 0.61, "B2GP-PLYP-D3(BJ)": 0.61, "CCSD(T)": 0.63}, {"member": "e⁻ + GeMe2Cl → GeMeCl⁻ + CH3 (X = Me)", "ωB97M-V": 0.69, "PBE0-D3(BJ)": 0.72, "r²SCAN-D4": 0.57, "B2GP-PLYP-D3(BJ)": 0.71, "CCSD(T)": 0.69}, {"member": "e⁻ + GeF2Cl → GeFCl⁻ + F (X = F)", "ωB97M-V": 1.88, "PBE0-D3(BJ)": 1.85, "r²SCAN-D4": 2.01, "B2GP-PLYP-D3(BJ)": 1.94, "CCSD(T)": 1.95}, {"member": "e⁻ + GeClBr2 → GeClBr⁻ + Br (X = Br)", "ωB97M-V": -0.2, "PBE0-D3(BJ)": -0.01, "r²SCAN-D4": 0.05, "B2GP-PLYP-D3(BJ)": -0.06, "CCSD(T)": -0.17}, {"member": "e⁻ + GeClI2 → GeClI⁻ + I (X = I)", "ωB97M-V": -0.87, "PBE0-D3(BJ)": -0.62, "r²SCAN-D4": -0.62, "B2GP-PLYP-D3(BJ)": -0.65, "CCSD(T)": -0.82}, {"member": "e⁻ + GeCl(NH2)2 → GeCl(NH2)⁻ + NH2 (X = NH2, amido)", "ωB97M-V": 0.88, "PBE0-D3(BJ)": 0.9, "r²SCAN-D4": 0.86, "B2GP-PLYP-D3(BJ)": 0.94, "CCSD(T)": 0.92}, {"member": "e⁻ + GeCl(NMe2)2 → GeCl(NMe2)⁻ + NMe2 (X = NMe2, dimethylamido)", "ωB97M-V": 0.31, "PBE0-D3(BJ)": 0.34, "r²SCAN-D4": 0.28, "B2GP-PLYP-D3(BJ)": 0.46}, {"member": "e⁻ + GeCl(OH)2 → GeCl(OH)⁻ + OH (X = OH, hydroxo)", "ωB97M-V": 1.26, "PBE0-D3(BJ)": 1.27, "r²SCAN-D4": 1.34, "B2GP-PLYP-D3(BJ)": 1.34, "CCSD(T)": 1.34}], "agreement": {"margin": 0.05, "all methods": {"on_each_member's_sign": {"agree": 7, "disagree": 0, "too_close_to_tell": 1}, "on_each_pair's_order": {"agree": 27, "disagree": 0, "too_close_to_tell": 1}}, "PBE0-D3(BJ) against ωB97M-V": {"on_each_member's_sign": {"agree": 7, "disagree": 0, "too_close_to_tell": 1}, "on_each_pair's_order": {"agree": 28, "disagree": 0}, "mean_difference": 0.0588, "mean_absolute_difference_as_percent_of_the_mean_size": 8.8, "mean_absolute_difference_in_changes_between_members_as_percent_of_their_mean_size": 11.0}, "r²SCAN-D4 against ωB97M-V": {"on_each_member's_sign": {"agree": 7, "disagree": 0, "too_close_to_tell": 1}, "on_each_pair's_order": {"agree": 27, "disagree": 0, "too_close_to_tell": 1}, "mean_difference": 0.0688, "mean_absolute_difference_as_percent_of_the_mean_size": 13.3, "mean_absolute_difference_in_changes_between_members_as_percent_of_their_mean_size": 15.9}, "B2GP-PLYP-D3(BJ) against ωB97M-V": {"on_each_member's_sign": {"agree": 8, "disagree": 0}, "on_each_pair's_order": {"agree": 28, "disagree": 0}, "mean_difference": 0.0925, "mean_absolute_difference_as_percent_of_the_mean_size": 11.1, "mean_absolute_difference_in_changes_between_members_as_percent_of_their_mean_size": 8.4}, "CCSD(T) against ωB97M-V": {"on_each_member's_sign": {"agree": 7, "disagree": 0}, "on_each_pair's_order": {"agree": 21, "disagree": 0}, "mean_difference": 0.0429, "mean_absolute_difference_as_percent_of_the_mean_size": 4.7, "mean_absolute_difference_in_changes_between_members_as_percent_of_their_mean_size": 3.0}}}]}